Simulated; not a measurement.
{"formula": "TmPO4", "space_group": "I4_1/amd", "property": "the elastic constants, and the bulk, shear and Young's moduli", "method": {"name": "small strains, starting from the crystal as relaxed in LDA", "program": "our DFT code", "run_in": "LDA", "as_run": ["Our DFT code strained the relaxed crystal, in LDA."], "in_general": "The cell is strained slightly along each independent direction, its atoms are relaxed, and the elastic constants are read from the stresses, in the ground state's own method and magnetic order. The moduli are Hill's means for a dense polycrystal at 0 K. They say how a perfect crystal gives at first, and nothing of when it yields or breaks. Our DFT code, VASP or ABINIT gives the forces and stresses, and our own scripts fit the constants to them. Outside our DFT code they also relax the atoms, and they correct VASP's stress for its cutoff.", "caveats": ["Our PAW files hold the 4f electrons of Tm in the core, as those of a trivalent ion, so its 4f moments and levels are left out unless a method treats that shell by name."]}, "notes": ["Our DFT code strained the relaxed crystal, in LDA."], "caution": "Some of these results are doubtful; see the notes after them.", "structure": {"origin_choice": 2, "cell": {"a": 6.718, "c": 5.886}, "sites": [["Tm", "4a", 0, 0.75, 0.125], ["P", "4b", 0, 0.25, 0.375], ["O", "16h", 0, 0.072, 0.2111]], "relaxed_in": "LDA", "starting_structure": "a measured one from the Crystallography Open Database"}, "values": {"bulk_modulus_in_GPa": 178, "shear_modulus_in_GPa": 78, "Young's_modulus_in_GPa": 205}, "notes_on_the_results": {"notes": ["Elastic constants in GPa (atoms relaxed under strains of about 1%, x along a and y in the plane of a and b): C₁₁ = 339, C₁₂ = 41.5, C₁₃ = 114, C₃₃ = 416, C₄₄ = 87.8, C₆₆ = 23.1.", "A polycrystal, by Hill's mean: bulk modulus 178 GPa, shear modulus 78.2 GPa, Young's modulus 205 GPa, Poisson's ratio 0.31. The crystal is so anisotropic that the mean is only a rough guide, since Reuss's and Voigt's bounds put the shear modulus between 61.7 and 94.7 GPa."]}, "run_times": {"this_calculation": ["Our DFT code, LDA relaxation in a fixed cell for the elastic constants, 4 runs (12 atoms, 144 k-points): from 11 s (4 steps) to 23 s (7 steps) on 4 vCPUs (AMD EPYC), summing to 67 s."]}}